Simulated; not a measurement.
{"formula": "Eu2SiS4", "space_group": "P2_1/m", "property": "relaxed structure and formation energy", "method": {"name": "r²SCAN", "program": "dft", "known_error": "On compounds other than oxides and halides in our tests, it missed measured formation enthalpies by 0.06 eV per atom and volumes by 1.6% on average. Its competing phases and elements may have used any of our builds. Put on one zero, their energies agreed within 0.13 meV per atom in nine of ten, but about one magnetic run in fifty ended in another state."}, "notes": ["The hull is built from a list of measured and predicted phases of these elements, in the same method. Most of those were relaxed by a learned potential and then loosely by DFT, which in a few left the potential's cell as it was.", "A label such as Eu1 counts that element's sites, in the structure's order.", "r²SCAN can make the volume of a compound of divalent Eu 5% too small.", "r²SCAN can choose the wrong magnetic order, or give one to a crystal that really has none."], "caution": "Some of these results are doubtful; see the notes after them.", "values": {"formation_energy_eV_per_atom": -1.773, "energy_above_hull_meV_per_atom": 0, "cohesive_energy_eV_per_atom": 4.75, "band_gap_eV": 0.28, "gap_is_direct": false, "least_direct_gap_eV": 0.31, "density_g_per_cm3": 4.61, "volume_Å3_per_atom": 23.67, "magnetic_order": "ferromagnetic", "kind_of_order_is_decided_in_this_method": true, "net_moment_μB_per_formula_unit": 14.0, "dimensions_of_bonding": 3, "is_polar": false, "nearest_neighbours_Å": {"Si–S": 2.12, "Eu–S": 2.92}, "neighbours": {"Eu1": "8 S (6 at 2.92 to 3.06 and 2 at 3.48 Å) and 2 Si at 3.47 and 3.48 Å [1 more S at 3.81 Å]", "Eu2": "8 S at 2.97 to 3.42 Å", "Si": "4 S at 2.12 Å [SiS₄ tetrahedron, angles 102 to 115°]", "S1": "1 Si at 2.12 Å and 4 Eu (1 at 2.92, 1 at 2.97 and 2 at 3.42 Å)", "S2": "1 Si at 2.12 Å and 4 Eu (1 at 2.99, 1 at 3.07 and 2 at 3.48 Å)", "S3": "1 Si at 2.12 Å and 4 Eu at 2.96 to 3.07 Å"}, "lowest_mixture_of_other_formulas": [{"formula": "Eu3Si2S8", "space_group": "R-3c", "share_of_atoms": 0.743, "formation_energy_eV_per_atom": -1.578, "structure_is_by_analogy": true}, {"formula": "EuS", "space_group": "Fm-3m", "share_of_atoms": 0.229, "formation_energy_eV_per_atom": -2.456, "structure_is_from": "the Materials Project"}, {"formula": "Si", "share_of_atoms": 0.029}], "energy_above_that_mixture_meV_per_atom": -39}, "measured": ["Measured at an unlisted temperature: a = 6.517 Å, b = 6.595 Å, c = 8.219 Å and β = 108.44° (Hartenbach and Schleid, Zeitschrift für anorganische und allgemeine Chemie 628, 1327, 2002; COD 1531335). The relaxed volume is 1.1% smaller. In the measured cell, the relaxed fractional coordinates put every atom within 0.06 Å of its measured place.", "Measured: density 4.561 g/cm³ (monoclinic, single crystal, calculated from X-ray cell).", "Measured: density 4.563 g/cm³ (monoclinic, 100 K, calculated from X-ray cell).", "Measured: volume 23.94 Å³/atom (diffraction).", "Measured: volume 23.93 Å³/atom (100 K, diffraction)."], "structure": {"cell": {"a": 6.547, "b": 6.584, "c": 8.09, "beta": 108.09}, "sites": [["Eu", "2e", 0.2175, 0.25, 0.0503], ["Eu", "2e", 0.2713, 0.25, 0.5693], ["Si", "2e", 0.7762, 0.25, 0.2012], ["S", "2e", 0.5821, 0.25, 0.3685], ["S", "2e", 0.6067, 0.25, 0.9317], ["S", "4f", 0.009, -0.0003, 0.7391]], "relaxed_in": "r²SCAN", "before_relaxation": {"source": "a measured one from the Crystallography Open Database", "space_group": "P2_1/m", "cell": {"a": 6.517, "b": 6.595, "c": 8.219, "beta": 108.44}, "sites": [["Eu", "2e", 0.2148, 0.25, 0.0476], ["Eu", "2e", 0.2779, 0.25, 0.5722], ["Si", "2e", 0.7813, 0.25, 0.2036], ["S", "2e", 0.5834, 0.25, 0.3647], ["S", "2e", 0.6147, 0.25, 0.9375], ["S", "4f", 0.0053, 0, 0.7361]]}}, "notes_on_the_results": {"notes": ["A learned potential took the relaxation's first steps, and DFT finished it. Its relaxation looked for no distortion of lower symmetry, except any that an order of spins or orbitals brings. A separate calculation of its harmonic phonons, in the same method, gave an imaginary mode. That may mean that the crystal would distort at 0 K, but in a metal or a magnet it can also be only an error of that calculation. These values are for the structure as given.", "Through its 8 S, Eu1 shares faces with 2 Eu, edges with 6 Eu and 4 Si, and corners with 6 Eu. Through its 8 S, Eu2 shares faces with 2 Eu, edges with 6 Eu and 3 Si, and corners with 6 Eu and 2 Si. Through its 4 S, Si shares edges with 7 Eu, and corners with 2 Eu.", "The formation energy is relative to distorted bcc Eu (antiferromagnetic in r²SCAN), diamond Si and orthorhombic S₈.", "Another structure of this formula, one built by analogy with a form of Eu₂GeS₄, in space group P2_1, lies 2 meV per atom below the crystal, which counts as a tie, and has nearly the same volume.", "The relaxed crystal is itself among the listed phases, one from the Materials Project, and the Materials Project or the COD lists a sample in its space group.", "The band gap is indirect, from Γ to the zone-boundary point k = (0.5, 0, 0). Both edges of the gap belong to the majority spin. The least direct gap within one spin lies at the zone-boundary point k = (0.5, 0, 0). r²SCAN puts europium's filled 4f states too high, so the real gap may be much wider than r²SCAN's. Here k is in the reciprocal axes of the conventional cell."]}, "run_times": {"relaxation_and_ground_state": ["r²SCAN single point (14 atoms, 30 k-points, spin-polarised): 15 s on 4 vCPUs (AMD EPYC).", "r²SCAN single point, 34 runs (spin-polarised): from 6 s (14 atoms, 60 k-points, light settings) to 29 s (28 atoms, 60 k-points) on 16 vCPUs (AMD EPYC), summing to 7.3 min.", "r²SCAN relaxation (14 atoms, 60 k-points, spin-polarised, 7 steps): 16 s on 16 vCPUs (AMD EPYC).", "r²SCAN single point with band energies, 3 runs (14 atoms, 120 k-points, spin-polarised): from 9 s (bands at 21 k-points) to 26 s (bands at 129 k-points) on 16 vCPUs (AMD EPYC), summing to 51 s.", "Together these used 2.3 vCPU-hours."]}}